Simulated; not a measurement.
{"formula": "CaYGa", "space_group": "Cmcm", "property": "electric field gradients and quadrupole couplings", "method": {"name": "r²SCAN", "program": "dft", "known_error": "In our tests on 74 crystals, none a known magnet or with a U, 83 quadrupole couplings lay typically 10% from the measured ones, but small ones can be far off, and in four salts with nearly degenerate d orbitals Fe's Mössbauer splittings were mostly 1.6 to 3 times too large."}, "notes": ["The gradients are for atoms at rest. Vzz is the tensor's principal value of largest size. A coupling is the size of eQVzz/h, for the isotope's tabulated quadrupole moment Q (Stone, IAEA, INDC(NDS)-0833, 2021).", "The gradients are those of the magnetic state, whose order, uneven filling of the orbitals or slight distortion can give a site a gradient or an asymmetry that the structure's symmetry forbids. Where it makes a site's atoms differ, the largest is given. An NQR line leaves out the hyperfine field of that order, which would split it."], "caution": "Some of these results are doubtful; see the notes after them.", "structure": {"cell": {"a": 4.298, "b": 20.719, "c": 4.066}, "sites": [["Ca", "4c", 0, 0.19, 0.25], ["Y", "4c", 0, 0.4278, 0.25], ["Ga", "4c", 0, 0.0391, 0.25]], "relaxed_in": "r²SCAN", "starting_structure": "a calculated one from the Alexandria database"}, "values": {"sites": {"Ca": {"Vzz_1e21_V_per_m2": -1.53, "asymmetry": 0.97, "isotope": "43Ca", "quadrupole_coupling_size_MHz": 1.51, "highest_NQR_line_MHz": 0.291}, "Y": {"Vzz_1e21_V_per_m2": 4.87, "asymmetry": 0.54}, "Ga": {"Vzz_1e21_V_per_m2": -3.85, "asymmetry": 0.07, "Vzz_axis": "along a", "isotope": "69Ga", "quadrupole_coupling_size_MHz": 15.9, "highest_NQR_line_MHz": 7.97}}}, "ground_state": {"method": "r²SCAN", "program": "dft", "energy_above_hull_meV_per_atom": 56, "magnetic_order": "ferromagnetic", "kind_of_order_is_decided_in_this_method": false}, "notes_on_the_results": {"notes": ["By Löwdin's projections, Ga's p orbital along the axis of Vzz holds 0.97 electrons, and the two across it 0.83 each on average. These counts move charge from anions to cations, so they compare only between sites with like neighbours, and to about 0.03 electron. In our tests an imbalance of under 0.2 electron followed the gradient poorly.", "At Ca and Y, a coarser mesh of k-points may change the gradient by up to a quarter, or by 0.04 × 10²¹ V/m² where it is small.", "Where the asymmetry is near 1, Vzz's sign and axis say little.", "The remaining notes are on the crystal's structure and ground state.", "Another structure of this formula, one from Alexandria in space group Pnma, lies 35 meV per atom below the crystal.", "The magnetic order is undecided, since a rougher run with opposed spins, which are slight within the atomic spheres, ended near or below parallel spins and wasn't followed up. DFT often gives a metal weak moments that the real one lacks, so this one's may not be real."]}, "run_times": {"this_property": ["r²SCAN single point with electric field gradients, 2 runs (6 atoms, spin-polarised): 9.9 min (990 k-points) and 16 min (2,340 k-points) on 16 vCPUs (Intel Xeon).", "r²SCAN single point (6 atoms, 480 k-points, spin-polarised): 21 min on 4 vCPUs (Intel Xeon).", "Together these used 8.3 vCPU-hours."]}}